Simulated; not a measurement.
{"formula": "MnMoTeO6", "space_group": "P2_12_12", "property": "electric field gradients and quadrupole couplings", "method": {"name": "r²SCAN+U+rVV10 (U = 1.7 eV on Mn and 2.7 eV on Mo)", "program": "dft", "known_error": "In our tests on 74 crystals, none a known magnet or with a U, 83 quadrupole couplings lay typically 10% from the measured ones, but small ones can be far off, and in four salts with nearly degenerate d orbitals Fe's Mössbauer splittings were mostly 1.6 to 3 times too large."}, "notes": ["The gradients are for atoms at rest. Vzz is the tensor's principal value of largest size. A coupling is the size of eQVzz/h, for the isotope's tabulated quadrupole moment Q (Stone, IAEA, INDC(NDS)-0833, 2021). A site's number counts its element's sites in the structure's order.", "Spin–orbit coupling is left out, which can move the gradients at and beside Te. In our tests it moved some heavy elements' by next to nothing, and Bi's in Bi₂Se₃ by over half.", "The gradients are those of the magnetic state, whose order, uneven filling of the orbitals or slight distortion can give a site a gradient or an asymmetry that the structure's symmetry forbids. Where it makes a site's atoms differ, the largest is given. An NQR line leaves out the hyperfine field of that order, which would split it.", "The remaining notes are on the crystal's structure and ground state.", "In our tests on oxides, the gap in r²SCAN with a U missed measured ones by 0.5 eV on average, and was about as often too wide as too narrow.", "r²SCAN+U+rVV10 can choose the wrong magnetic order, or give one to a crystal that really has none."], "structure": {"cell": {"a": 5.111, "b": 5.279, "c": 8.885}, "sites": [["Mn", "2a", 0, 0, 0.0222], ["Mo", "2b", 0, 0.5, 0.6864], ["Te", "2b", 0, 0.5, 0.2537], ["O", "4c", 0.1614, 0.2943, 0.5699], ["O", "4c", 0.2136, 0.6767, 0.1144], ["O", "4c", 0.2503, 0.1869, 0.2091]], "relaxed_in": "r²SCAN+U+rVV10 (U = 1.7 eV on Mn and 2.7 eV on Mo)", "starting_structure": "a calculated one from the Materials Project"}, "values": {"sites": {"Mn": {"Vzz_1e21_V_per_m2": -1.75, "asymmetry": 0.03, "Vzz_axis": "at 35° to its shortest bond (to O)", "isotope": "55Mn", "quadrupole_coupling_size_MHz": 14.0, "highest_NQR_line_MHz": 4.2}, "Mo": {"Vzz_1e21_V_per_m2": -8.9, "asymmetry": 0.7, "isotope": "95Mo", "quadrupole_coupling_size_MHz": 4.74, "highest_NQR_line_MHz": 1.32}, "Te": {"Vzz_1e21_V_per_m2": -50.7, "asymmetry": 0.66}, "O1": {"Vzz_1e21_V_per_m2": -1.2, "asymmetry": 0.37, "isotope": "17O", "quadrupole_coupling_size_MHz": 0.745, "highest_NQR_line_MHz": 0.218}, "O2": {"Vzz_1e21_V_per_m2": 10.3, "asymmetry": 0.2, "isotope": "17O", "quadrupole_coupling_size_MHz": 6.38, "highest_NQR_line_MHz": 1.9}, "O3": {"Vzz_1e21_V_per_m2": 6.39, "asymmetry": 0.7, "isotope": "17O", "quadrupole_coupling_size_MHz": 3.96, "highest_NQR_line_MHz": 1.1}}}, "ground_state": {"method": "r²SCAN+U+rVV10", "program": "dft", "energy_above_hull_meV_per_atom": 22, "magnetic_order": "antiferromagnetic"}, "notes_on_the_results": {"notes": ["Among the atoms of Mn, Vzz lies along 2 different directions.", "By Löwdin's projections, Mn's d orbitals hold 5.20 electrons, and dxy + dx²−y² − (dxz + dyz)/2 − dz² is 0.00, with z along the axis of Vzz. These counts move charge from anions to cations, so they compare only between sites with like neighbours, and to about 0.03 electron. A positive imbalance makes Vzz more positive, but uneven p orbitals, which aren't counted, often outweigh it."]}, "run_times": {"this_property": ["r²SCAN+U+rVV10 single point with electric field gradients (18 atoms, 150 k-points, spin-polarised): 45 s on 16 vCPUs (AMD EPYC).", "r²SCAN+U+rVV10 single point (18 atoms, 150 k-points, spin-polarised): 32 s on 16 vCPUs (AMD EPYC).", "Together these used 21 vCPU-minutes."]}}